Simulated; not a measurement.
{"formula": "Ir2PdAl3", "space_group": "P4/mmm", "property": "relaxed structure and formation energy", "method": {"name": "r²SCAN", "program": "our DFT code", "known_error": "On alloys and other crystals with few anions or none in our tests, it missed measured formation enthalpies by 0.05 eV per atom and volumes by 1.5% on average. Its competing phases and elements may have used any of our builds. Put on one zero, their energies agreed within 0.13 meV per atom in nine of ten, but about one magnetic run in fifty ended in another state."}, "notes": ["A learned potential took the relaxation's first steps, and DFT finished it. No distortion of lower symmetry was looked for, except any that an order of spins or orbitals brings, so the crystal may be unstable against one.", "The values with spin–orbit coupling rest on a further run, with no atom moved. All the others leave it out. In our tests on six compounds, our DFT code and VASP differed by 0.01 eV per atom on average in the coupling's effect on the formation energy.", "The hull is built from a list of measured and predicted phases of these elements, in the same method. Most of those were relaxed by a learned potential and then loosely by DFT, which in a few left the potential's cell as it was.", "In our tests the cohesive energies of 22 transition metals missed by 0.4 eV per atom on average, and a compound carries its elements' errors in proportion.", "The states at the Fermi level are averaged over about 0.1 eV.", "A label such as Al1 counts that element's sites, in the structure's order.", "The formation energy is relative to fcc Ir, fcc Pd (ferromagnetic in r²SCAN, unlike the real metal; the moments lower that metal by about 10 meV per Pd atom) and fcc Al.", "Our list of phases has no other structure of this formula, so none was compared."], "values": {"formation_energy_eV_per_atom": -0.987, "energy_above_hull_meV_per_atom": 14, "cohesive_energy_eV_per_atom": 5.84, "band_gap_eV": 0.0, "states_at_fermi_level_per_eV_per_atom": 0.17, "unenhanced_sommerfeld_coefficient_mJ_per_K2_per_mol_of_atoms": 0.4, "density_g_per_cm3": 11.53, "volume_Å3_per_atom": 13.73, "magnetic_order": "none", "formation_energy_with_spin_orbit_eV_per_atom": -0.964, "band_gap_with_spin_orbit_eV": 0.0, "states_at_fermi_level_with_spin_orbit_per_eV_per_atom": 0.17, "dimensions_of_bonding": 3, "is_polar": false, "nearest_neighbours_Å": {"Ir–Al": 2.59, "Pd–Al": 2.66}, "neighbours": {"Ir": "8 Al (4 at 2.59 and 4 at 2.60 Å) and 4 Ir at 2.93 Å", "Pd": "8 Al at 2.66 Å and 4 Pd at 2.93 Å", "Al1": "8 Ir at 2.60 Å and 4 Al at 2.93 Å", "Al2": "4 Ir at 2.59 Å, 4 Pd at 2.66 Å and 4 Al at 2.93 Å"}, "shortest_distances_of_other_pairs_Å": {"Ir–Pd": 3.24}, "lowest_mixture_of_other_formulas": [{"formula": "IrAl", "space_group": "Pm-3m", "share_of_atoms": 0.667, "formation_energy_eV_per_atom": -1.037, "structure_is_from": "the Materials Project"}, {"formula": "PdAl", "space_group": "P2_13", "share_of_atoms": 0.333, "formation_energy_eV_per_atom": -0.926, "structure_is_from": "the Materials Project"}], "energy_above_that_mixture_meV_per_atom": 14}, "structure": {"cell": {"a": 2.926, "c": 9.625}, "sites": [["Ir", "2g", 0, 0, 0.337], ["Pd", "1a", 0, 0, 0], ["Al", "1d", 0.5, 0.5, 0.5], ["Al", "2h", 0.5, 0.5, 0.1744]], "relaxed_in": "r²SCAN", "before_relaxation": {"source": "a calculated one from the Alexandria database", "space_group": "P4/mmm", "cell": {"a": 2.939, "c": 9.761}, "sites": [["Ir", "2g", 0, 0, 0.3371], ["Pd", "1a", 0, 0, 0], ["Al", "1d", 0.5, 0.5, 0.5], ["Al", "2h", 0.5, 0.5, 0.1743]]}}, "notes_on_the_results": {"notes": ["No lower state came from starting with parallel spins."]}, "run_times": {"relaxation_and_ground_state": ["The learned potential PET-MAD, first guess at the structure, which DFT may not use (6 atoms): 9 s on 4 vCPUs (Intel Xeon).", "Our DFT code, r²SCAN single point, 5 runs (6 atoms): from 6 s (392 k-points, light settings) to 10 s (128 k-points, spin-polarised) on 4 vCPUs (AMD EPYC), summing to 41 s.", "Our DFT code, r²SCAN relaxation (6 atoms, 486 k-points, 6 steps): 12 s on 4 vCPUs (AMD EPYC).", "Our DFT code, r²SCAN single point with band energies (6 atoms, 512 k-points, bands at 247 k-points): 14 s on 4 vCPUs (AMD EPYC).", "Our DFT code, r²SCAN single point with density of states (6 atoms, 200 k-points, 1,600-point k-mesh for the density of states): 12 s on 4 vCPUs (AMD EPYC).", "Our DFT code, r²SCAN+SOC single point with density of states (6 atoms, 200 k-points, 1,600-point k-mesh for the density of states): 14 s on 16 vCPUs (AMD EPYC).", "Together these used 9.6 vCPU-minutes."]}}